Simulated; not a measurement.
{"formula": "InF2", "space_group": "C2/c", "property": "orbital make-up of the electronic states", "method": {"name": "r²SCAN, with Löwdin's projections of the states", "program": "our DFT code", "known_error": "In our tests on 61 crystals, our DFT code and VASP agreed within 0.05 eV on a centre and 1 point on a share nine times in ten, but another choice of orbitals often changes a share by 10 to 60% of itself, and typically moves a centre by 0.1 eV, or by 0.3 for an early metal's d and 0.7 for a metal's p."}, "notes": ["Our DFT code projects the states on free atoms' orbitals, made orthogonal by Löwdin's method, and our own script averages over energy, so counts and shares are approximate.", "A shell's centre is the mean energy of the middle 80% of its filled states, over all its element's atoms, and its marks are the means around their 10% and 90% points. Its count includes its share of the bonds, so a formally empty shell has one too.", "What a shell has below the lowest energy that is counted, as in the 2s bands of N, O and F, is left out, so its count can be short.", "Energies are from the valence-band top, and states are counted down to −12 eV, or −17 for In 5s. A shell may have gaps between its marks, so its centre is a mean and needn't be a level. Weight in a distant band can pull a mark far out, and the centre too.", "The shares of the highest filled and the lowest empty state are means over any states that are degenerate with them. Those within 0.3 eV can differ, since a flatter band nearby can outweigh that state.", "The rest of the states lies in shells that aren't named, such as most elements' outer s, or in no orbital, as between the atoms.", "These states are calculated without spin–orbit coupling, which would split In 5p.", "The remaining notes are on the crystal's structure and ground state.", "The gap of a halide in r²SCAN is typically 25 to 35% too narrow, by our tests."], "structure": {"cell": {"a": 13.382, "b": 5.287, "c": 5.829, "beta": 106.36}, "sites": [["In", "4c", 0.25, 0.25, 0], ["In", "4e", 0, 0.2457, 0.25], ["F", "8f", 0.1045, 0.405, 0.9522], ["F", "8f", 0.2037, 0.0633, 0.6682]], "relaxed_in": "r²SCAN", "starting_structure": "a calculated one from the Alexandria database"}, "values": {"filled_shells": {"In 5s": {"electrons_per_atom": 1.1, "centre_eV": -3.03, "lower_mark_eV": -8.1, "upper_mark_eV": -0.4}, "In 5p": {"electrons_per_atom": 0.5, "centre_eV": -5.15, "lower_mark_eV": -7.0, "upper_mark_eV": -1.1}, "F 2p": {"electrons_per_atom": 5.5, "centre_eV": -5.23, "lower_mark_eV": -7.0, "upper_mark_eV": -4.3}}, "shares_within_0.3_eV_of_the_valence_band_top_percent": {"In 5s": 78, "F 2p": 15, "In 5p": 6, "the rest": 1}, "shares_within_0.3_eV_of_the_conduction_band_bottom_percent": {"In 5s": 38, "In 5p": 36, "F 2p": 13, "the rest": 14}, "shares_of_the_highest_filled_state_percent": {"In 5s": 80, "F 2p": 15, "In 5p": 4, "the rest": 1}, "shares_of_the_lowest_empty_state_percent": {"In 5p": 37, "In 5s": 37, "F 2p": 12, "the rest": 14}}, "ground_state": {"method": "r²SCAN", "program": "our DFT code", "energy_above_hull_meV_per_atom": 0, "magnetic_order": "none"}, "run_times": {"this_property": ["Our DFT code, r²SCAN single point with density of states (12 atoms, 5×5×5 k-mesh, 1,440-point k-mesh for the density of states): 26 s on 16 vCPUs (AMD EPYC)."]}}